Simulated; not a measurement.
{"title": "Te in place of As, by its depth in GaAs(111)A-2×2", "sort": "surface segregation", "process": "epitaxy on GaAs from the vapour, or its doping, pretreatment or contamination", "equation": "Te (deep) + As (shallow) → Te (shallow) + As (deep)", "surface": "GaAs(111)A-2×2: one Ga vacancy in each 2×2 unit. It is clean.", "series": [{"series": "surface segregation, as the dopant changes (its sublattice: anion sites; crystal: GaAs; face: (111)A-2×2; cover: none)", "what_changes": "the dopant", "here": "Te"}, {"series": "surface segregation, as the face changes (dopant: Te; its sublattice: anion sites; crystal: GaAs; cover: none)", "what_changes": "the face", "here": "(111)A-2×2"}], "method": {"slab": "The slab has 10 atomic layers, and was built at the bulk's r²SCAN+rVV10 lattice constants. Its lowest two layers are held, as is the underside's ending of H on three dangling bonds in four. The top's reconstruction and cover were chosen, and weren't tested against others. The dopant was relaxed from the lattice's sites, and from those with four neighbours in the lattice also with one bond stretched. No other form, such as an interstitial, was searched for. For this record DFT relaxed all but the 33 held atoms of the slab's 126 (Ga₅₇As₅₉H₉Te), in a periodic cell of 13.83 by 13.83 Å at 60° (1.66 nm²) that is 27.5 Å high.", "dft": "Plane-wave PAW DFT in our DFT code, with a cutoff of 510 eV (around which the plane waves fade out), a 2×2 mesh of k-points shifted from Γ by 0.5 and 0.5 of a step, Gaussian smearing of 0.02 eV and a dipole correction. Structures were converged on r²SCAN+rVV10's own forces, to 0.03 eV/Å unless a doubt says otherwise, by our optimiser, in which a learned potential only chooses the next point. Each energy is then a single point with a search for lower electronic states, magnetic ones included. The values in HSE06-D3(BJ), rev-vdW-DF2 and RPBE are such single points on r²SCAN+rVV10's structures, and not those methods' own minima or saddles. RPBE has no dispersion term, so can put a state that dispersion binds, as it does a large adsorbed molecule, far too high. The values on a finer k-mesh are single points on the same structures.", "search": "Each slab was relaxed by DFT from the built lattice, with no search for rebuilt forms, so a lower form may exist.", "warnings": "The optimiser's points go through the program's interface for dynamics, which can warn of a trajectory's energy whenever the search jumps to an unrelated structure. A real change of electronic state at a given structure shows against its single point, and is then listed as a doubt."}, "known_errors": ["This sort of step missed our check against measurements. Against 6 measured segregation enthalpies on Si(001) and Ge(001), r²SCAN+rVV10 was off by 0.29 eV on average (53% of their mean size), and too low in 4. On the same structures the error was 0.30 eV (53%) in HSE06-D3(BJ), 0.26 eV (47%) in rev-vdW-DF2, 0.28 eV (51%) in RPBE. Of 9 differences over 0.3 eV between those cases, r²SCAN+rVV10 had the right sign in 8, and was off by 0.39 eV (72%) on average. The references are all one laboratory's, from growth that may not have reached equilibrium, and no compound was checked.", "On our structures, mostly of non-metals, VASP's single points repeated 133 of r²SCAN+rVV10's barriers to 0.008 eV on average (1% of their mean size), and 159 reaction energies to 0.012 eV (1%). A finer k-mesh moved such values by under 0.01 eV on average (under 1%), and by 0.17 eV at most.", "Segregation energies can depend more on the k-mesh than that average, where the dopant gives a carrier. A dopant can also give its carrier to the surface's own states, and its energy then needn't have levelled off by the deep reference's layer.", "Energies are electronic ones, extrapolated to no smearing, with no zero-point, thermal or entropy terms and no spin–orbit coupling. They hold for this slab and coverage, and the slab's size wasn't varied for this case."], "doubts": ["Some of these results are doubtful; see the notes after them."], "values": [{"quantity": "segregation energy to the second atomic layer (a fourfold site)", "definition": "The neutral slab's energy with the Te atom there, less that with it in the sixth atomic layer, so it's negative where the shallower site is favoured. There is one Te atom to 166 Å² of the face, so neither state is the dilute bulk's. Where a layer has several such sites, the lowest counts. A state whose carrier was spread out was also relaxed from the structure and moments of one in which it's trapped.", "eV": {"r²SCAN+rVV10": -0.31, "HSE06-D3(BJ)": -0.29, "rev-vdW-DF2": -0.18, "RPBE": -0.26, "r²SCAN+rVV10 on a finer k-mesh": -0.27}, "agreement": "The slab's 3 methods with dispersion agree on the sign, and span 0.13 eV, or 42% of r²SCAN+rVV10's value. RPBE, without dispersion, has the same sign as r²SCAN+rVV10."}, {"quantity": "segregation energy to the second atomic layer (a threefold site)", "definition": "As for the value before, at this site.", "eV": {"r²SCAN+rVV10": -0.47, "HSE06-D3(BJ)": -0.47, "rev-vdW-DF2": -0.38, "RPBE": -0.34, "r²SCAN+rVV10 on a finer k-mesh": -0.45}, "agreement": "The slab's 3 methods with dispersion agree on the sign, and span 0.09 eV, or 19% of r²SCAN+rVV10's value. RPBE, without dispersion, has the same sign as r²SCAN+rVV10."}, {"quantity": "segregation energy to the fourth atomic layer", "definition": "As for the value before, at this site.", "eV": {"r²SCAN+rVV10": -0.19, "HSE06-D3(BJ)": -0.2, "rev-vdW-DF2": -0.15, "RPBE": -0.15, "r²SCAN+rVV10 on a finer k-mesh": -0.17}, "agreement": "The slab's 3 methods with dispersion agree on the sign, and span 0.05 eV, or 26% of r²SCAN+rVV10's value. RPBE, without dispersion, has the same sign as r²SCAN+rVV10."}], "notes": ["In HSE06-D3(BJ) the total moment of 3 of the states doesn't fit the number of electrons, since levels are partly filled over the k-points. A state with a gap may lie lower in that method."], "states": {"about": "All of these are r²SCAN+rVV10's, unless a key names another method. An atom's number is its place in the cell, and a bonded neighbour is any atom within about 1.3 times the sum of the covalent radii, which at a saddle can be a mere contact. Atoms' moments are Hirshfeld's. A slab's gap and edges are those of the whole thin slab at its k-points, surface states and underside included, so they aren't the material's own. Those points omit Γ, so they can overstate even the slab's gap, and serve only to compare states. The dipole is the whole cell's, and is positive where its positive end is on top.", "each": [{"state": "Te in the second atomic layer (a fourfold site)", "formula": "Ga₅₇As₅₉H₉Te", "forms_relaxed_by_dft": 2, "bonded_neighbours_Å": {"Te14": "Ga26 2.71, Ga4 2.72, Ga2 2.72, Ga5 2.83"}, "bader_charges_e": {"Te14": -0.58}, "moments_muB": {"cell": 1.0, "Ga5": 0.48}, "gap_eV": {"r²SCAN+rVV10": 0.62, "HSE06-D3(BJ)": 0.87}, "band_edges_from_the_vacuum_eV": {"r²SCAN+rVV10": {"highest_filled": -3.93, "lowest_empty": -3.31}, "HSE06-D3(BJ)": {"highest_filled": -3.95, "lowest_empty": -3.08}}, "dipole_e_Å": -0.05, "positions_Å": "Ga2 5.59 1.63 20.73; Ga4 9.62 3.96 20.73; Ga5 5.53 6.38 21.44; Te14 6.91 4.01 20.74; Ga26 6.92 4.00 18.03"}, {"state": "Te in the second atomic layer (a threefold site)", "formula": "Ga₅₇As₅₉H₉Te", "forms_relaxed_by_dft": 2, "bonded_neighbours_Å": {"Te13": "Ga3 2.60, Ga4 2.61, Ga25 2.75"}, "bader_charges_e": {"Te13": -0.42}, "gap_eV": {"r²SCAN+rVV10": 0.0, "HSE06-D3(BJ)": 0.0}, "dipole_e_Å": 0.06, "positions_Å": "Ga3 12.84 2.11 20.75; Ga4 9.26 4.19 20.61; Te13 10.26 1.78 20.74; Ga25 10.37 1.98 18.00"}, {"state": "Te in the fourth atomic layer", "formula": "Ga₅₇As₅₉H₉Te", "forms_relaxed_by_dft": 5, "bonded_neighbours_Å": {"Te39": "Ga51 2.68, Ga29 2.70, Ga27 2.71, Ga25 2.71"}, "bader_charges_e": {"Te39": -0.59}, "gap_eV": {"r²SCAN+rVV10": 0.0, "HSE06-D3(BJ)": 0.0}, "dipole_e_Å": -0.09, "positions_Å": "Ga25 10.26 1.80 18.28; Ga27 14.06 3.99 18.28; Ga29 10.26 6.19 18.32; Te39 11.52 4.00 17.35; Ga51 11.53 4.00 14.67"}, {"state": "Te in the sixth atomic layer", "formula": "Ga₅₇As₅₉H₉Te", "forms_relaxed_by_dft": 5, "bonded_neighbours_Å": {"Te63": "Ga75 2.68, Ga52 2.68, Ga49 2.68, Ga51 2.69"}, "bader_charges_e": {"Te63": -0.56}, "gap_eV": {"r²SCAN+rVV10": 0.0, "HSE06-D3(BJ)": 0.0}, "dipole_e_Å": -0.27, "positions_Å": "Ga49 7.95 1.83 14.98; Ga51 11.75 4.00 14.98; Ga52 7.95 6.17 14.98; Te63 9.22 4.00 14.06; Ga75 9.25 3.99 11.38"}]}, "notes_on_the_results": {"doubts": ["In the deep reference the dopant's carrier is spread out, while with the dopant in some shallower sites it's trapped on one other atom. Those values include that trapping, which a hybrid tends to favour."]}, "run_times": ["r²SCAN+rVV10 relaxation in our DFT code, with the learned potential PET-MAD choosing the steps, 14 runs (126 atoms): 502 to 6,841 s each on 32 vCPUs (AMD EPYC, Intel Xeon).", "r²SCAN+rVV10 single point in our DFT code, with a search for lower electronic states, 14 runs (126 atoms): 251 to 1,246 s each on 32 vCPUs (AMD EPYC, Intel Xeon).", "rev-vdW-DF2 single point in our DFT code, with a search for lower electronic states, 4 runs (126 atoms): 183 to 971 s each on 32 vCPUs (AMD EPYC, Intel Xeon).", "RPBE single point in our DFT code, with a search for lower electronic states, 4 runs (126 atoms): 185 to 285 s each on 32 vCPUs (AMD EPYC, Intel Xeon).", "HSE06-D3(BJ) single point in our DFT code, with a search for lower electronic states, 4 runs (126 atoms): 44 to 48 s each on one H100.", "r²SCAN+rVV10 single point in our DFT code, with a search for lower electronic states, 4 runs (126 atoms): 568 to 872 s each on 60 vCPUs (AMD EPYC)."]}